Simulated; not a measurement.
{"formula": "AlNbO4", "space_group": "C2/m", "property": "band gap", "method": {"name": "HSE06, without phonons or spin–orbit coupling, but for the values that name the coupling", "program": "dft"}, "notes": ["HSE06's band edges were sought on its k-mesh, at points where the ground state's bands lie at or near their edges, and where its own levels pointed to a narrower gap. So a place that symmetry doesn't fix is usually taken from those bands, and is only rough.", "Coordinates of k are in the reciprocal axes of the conventional cell.", "The remaining notes are on the crystal's structure and ground state.", "A crystal with this formula and space group has been made, but this one began from another, predicted structure, and needn't have the same arrangement of atoms."], "caution": "The crystal's structure or ground state is in some doubt; see the notes after the results.", "structure": {"cell": {"a": 12.052, "b": 3.76, "c": 13.015, "beta": 106.65}, "sites": [["Al", "4i", 0.0946, 0, 0.3439], ["Al", "4i", 0.195, 0, 0.1537], ["Nb", "4i", 0.1074, 0, 0.8655], ["Nb", "4i", 0.1979, 0, 0.6347], ["O", "4i", 0.0573, 0, 0.188], ["O", "4i", 0.0621, 0, 0.683], ["O", "4i", 0.1332, 0, 0.0086], ["O", "4i", 0.1379, 0, 0.4924], ["O", "4i", 0.258, 0, 0.3223], ["O", "4i", 0.269, 0, 0.8289], ["O", "4i", 0.3522, 0, 0.1469], ["O", "4i", 0.3693, 0, 0.6525]], "relaxed_in": "r²SCAN", "starting_structure": "a calculated one from the Materials Project"}, "values": {"band_gap_eV": 4.5, "gap_type": "indirect", "valence_top_at": "near k = (0.99, 0.21, −0.47)", "conduction_bottom_at": "Γ", "least_direct_gap_eV": 4.7, "least_direct_gap_at": "zone-boundary point k = (1, 0, −0.5)", "band_gap_with_spin_orbit_eV": 4.5}, "ground_state": {"method": "r²SCAN", "program": "dft", "energy_above_hull_meV_per_atom": 39, "band_gap_eV": 3.39, "magnetic_order": "none"}, "notes_on_the_results": {"notes": ["Spin–orbit coupling doesn't change the gap in r²SCAN on this structure, and so is taken not to change HSE06's.", "The remaining notes are on the crystal's structure and ground state.", "The crystal lies 39 meV per atom above another structure of this formula, one from the Materials Project in space group C2/m too but with its atoms arranged differently."], "on_the_method": {"known_error": "In our tests on 35 oxides of early transition metals to which it gave over 4 eV, HSE06's gap was always wider than the measured one, mostly an edge of absorption, by 1.0 eV on average."}}, "run_times": {"this_property": ["HSE06 single point with band energies (24 atoms, 25 k-points, bands at 7 k-points): 25 s on 16 vCPUs (AMD EPYC).", "r²SCAN+SOC single point with band energies (24 atoms, 36 k-points, with a search for the band edges over many further k-points): 20 s on 16 vCPUs (AMD EPYC).", "Together these used 12 vCPU-minutes.", "Of these, the runs added for a study of the band edges with spin–orbit coupling (methods run: r²SCAN+SOC) used 5.3 vCPU-minutes.", "A calculation may also rest on runs that weren't added for it."]}}